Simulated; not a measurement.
{"material": "amorphous SiO₂/largely crystalline HfO₂ with an oxide layer of 75% Ca and 25% Na", "family": "dipole layers between amorphous silica and largely crystalline hafnia", "design": {"dopant": "Ca", "codopant": "Na", "share": 25}, "added_cations_1e14_per_cm2": {"Ca": 5.44, "Na": 1.81}, "method": "Learned potentials made this structure. NEP89 quenched the two films, and PET-MAD relaxed them, and then, with every mass set to 25 u, melted the middle of the stack at 5000 K, held it at 3200 K for 4.5 ps, cooled it to 1400 K in 9 ps and then to 100 K, and relaxed it. r²SCAN at 500 eV (PAW, Γ point, dipole correction) then relaxed it for up to 12 steps, towards 0.12 eV/Å. Atoms tagged 0 stayed where the potentials put them, and those tagged 2 moved as one body. The undoped stacks' and crystalline oxides' values were calculated beforehand in the DFT code, with the same PAW files. A threshold shift is the vacuum step of a blank, which is the same stack with a layer of HfO₂, less this stack's.", "check_against_measurements": "This method missed its check: for six elements, differences between mean shifts were 0.32 V off, where 0.25 was allowed and predicting no change gives 0.44. That supports a large change's direction, and not its size. The other quantities are unchecked. No measured shift was compared for Ca. No measured shift was compared for Na.", "limits": "There is no silicon channel, gate metal or fixed charge, and the layer was put at the interface by hand. The potentials have no explicit long-range electrostatics. PET-MAD's energies favour large dipoles more than r²SCAN's do, so it probably exaggerates differences between layers. The slab's free faces can set its gap. The melt's height is fixed by an assumed volume for each oxide, which the added thickness mostly repeats.", "note": "This is one small glass. Its step scatters from glass to glass by 0.6 to 1.2 V, depending on the layer, so only the mean of many is a prediction. A state's shares are as the DFT code divides it among the atoms, and another division would give other shares.", "zero_of_the_shifts": "The blank only adds HfO₂ to HfO₂, which should shift nothing, yet its vacuum step lies 0.26 ± 0.05 V from that of the stack with no layer, for an unknown cause. So the zero of these shifts is unsure by about that much, and those from the blank were mostly more negative than the measured ones.", "threshold_shift_of_all_cells_V": {"mean": -1.138, "standard_error": 0.086, "cells": 128, "mean_from_the_stack_with_no_layer": -0.874}, "r2SCAN": {"vacuum_step_hafnia_less_silica_eV": -0.361, "slab_gap_eV": 3.127, "highest_filled_state_shares": {"O": 0.94, "Si": 0.0, "Hf": 0.01, "Na": 0.0, "Ca": 0.05}, "lowest_empty_state_shares": {"O": 0.65, "Si": 0.26, "Hf": 0.0, "Na": 0.03, "Ca": 0.05}, "threshold_shift_V": -0.81, "largest_force_left_eV_per_angstrom": 0.052, "dopants": {"Ca": {"effective_coordination_number": 4.28, "oxygen_bond_angstrom": 2.305, "share_of_its_oxygens_on_Si": 0.53, "share_of_its_oxygens_on_Hf": 0.58}, "Na": {"effective_coordination_number": 3.19, "oxygen_bond_angstrom": 2.329, "share_of_its_oxygens_on_Si": 1.0, "share_of_its_oxygens_on_Hf": 0.29}}, "Si_O_Si_bridges": 43, "oxygens_on_one_Si": 10, "O_O_bonds": 0}, "structure_from_the_learned_potentials": {"cell_angstrom": [10.5, 10.5, 28.0], "elements": "O O O O O Si Si O O O O O O O Si O O Si O O O Si Si Si Si O O Si O O O Si O Si O O O O O O O Si O O O Si O Si O O Si Si O O Si O Si O O Si Si O O O Si O Si O O Si O Si Hf Hf Hf Hf Hf O O O O Hf O O Hf O Hf Hf Hf O O O O Hf O Hf O O O O O O O O O O O O O O O Hf Hf O Hf O Hf O O O Hf O Hf O O O O Hf O Hf O Hf Hf Hf O O O O O O O O O Hf O O O Na O Ca Ca O O Ca O Ca Ca Na Ca", "tags": "111011110011111000011110100010110000011011011000010000010010110001100001212121212122212122111222111222212211211212212212111122111111212212212211111111111111111", "positions_angstrom": [[9.957, 6.241, 14.05], [2.557, 10.084, 10.396], [2.276, 4.566, 9.813], [6.349, 4.383, 5.528], [7.102, 8.886, 9.171], [0.622, 7.4, 14.162], [2.406, 3.654, 11.28], [1.076, 6.509, 18.739], [3.03, 7.819, 5.88], [0.044, 4.913, 8.259], [10.163, 0.321, 9.689], [6.712, 2.541, 11.315], [7.56, 7.176, 11.129], [6.067, 4.842, 10.781], [2.065, 0.608, 11.625], [4.617, 9.996, 6.049], [5.6, 1.878, 5.534], [1.66, 4.864, 8.315], [2.139, 3.711, 7.283], [3.987, 3.765, 11.812], [4.863, 7.128, 11.314], [5.371, 3.406, 10.968], [2.628, 9.893, 8.761], [7.954, 4.515, 5.792], [6.101, 6.452, 10.611], [3.749, 8.804, 8.229], [10.024, 2.492, 7.214], [2.183, 3.877, 5.662], [4.593, 2.453, 9.903], [4.959, 3.397, 7.608], [0.584, 0.051, 12.055], [8.32, 3.028, 11.184], [3.728, 3.622, 5.232], [8.817, 10.15, 5.928], [9.662, 0.844, 5.197], [1.021, 2.878, 5.066], [1.15, 9.013, 8.227], [4.057, 1.174, 17.311], [6.229, 6.492, 8.988], [2.187, 6.271, 7.72], [8.594, 4.254, 12.127], [2.494, 1.276, 14.489], [5.723, 0.973, 8.007], [9.581, 8.283, 9.598], [3.142, 0.93, 8.25], [6.803, 7.678, 8.079], [1.872, 5.429, 5.253], [10.202, 9.527, 8.711], [5.679, 7.827, 6.91], [1.951, 2.124, 11.014], [5.149, 3.364, 5.98], [10.038, 2.383, 5.586], [9.385, 9.998, 7.43], [8.171, 4.303, 7.408], [5.798, 0.552, 6.425], [3.031, 0.652, 12.945], [9.48, 3.697, 8.156], [8.848, 3.365, 5.046], [9.089, 1.69, 11.757], [4.233, 8.568, 6.715], [8.151, 8.504, 10.376], [8.943, 3.238, 9.638], [7.244, 10.468, 6.045], [8.555, 5.945, 5.276], [9.135, 7.288, 5.995], [1.576, 4.576, 12.268], [4.495, 1.955, 8.404], [8.223, 7.359, 7.354], [0.26, 7.228, 6.173], [1.817, 6.752, 6.208], [8.934, 8.699, 5.194], [9.704, 0.311, 11.252], [1.002, 1.316, 22.518], [5.104, 4.98, 18.786], [3.597, 3.066, 21.433], [10.369, 8.325, 18.748], [8.845, 6.566, 21.409], [6.798, 1.606, 17.773], [2.48, 4.815, 21.137], [6.198, 6.829, 18.604], [7.726, 4.817, 21.125], [2.752, 3.037, 17.405], [4.968, 3.07, 22.906], [7.41, 10.06, 22.943], [6.262, 1.314, 22.529], [9.08, 10.09, 19.286], [3.598, 6.568, 21.43], [8.177, 3.095, 16.971], [8.843, 10.066, 21.408], [2.154, 3.064, 22.954], [9.381, 3.152, 15.309], [4.174, 3.056, 19.133], [3.742, 8.248, 17.168], [6.262, 4.816, 22.526], [10.212, 3.066, 22.884], [1.006, 4.813, 22.519], [9.313, 1.218, 17.212], [7.376, 6.46, 15.683], [2.659, 10.402, 15.365], [5.007, 1.322, 20.947], [5.008, 8.316, 20.946], [7.411, 6.566, 22.94], [2.153, 6.566, 22.946], [3.757, 10.054, 19.281], [7.726, 8.315, 21.122], [10.254, 1.319, 20.928], [1.408, 4.558, 16.955], [7.549, 10.298, 15.573], [10.255, 8.32, 20.93], [6.855, 4.463, 18.042], [1.479, 1.39, 17.227], [6.264, 8.313, 22.524], [7.855, 6.317, 17.56], [7.41, 3.067, 22.942], [1.006, 8.317, 22.517], [3.758, 6.566, 19.334], [3.595, 10.069, 21.429], [4.966, 10.069, 22.901], [1.787, 6.742, 15.211], [2.152, 10.067, 22.95], [2.452, 10.051, 17.421], [9.114, 6.572, 19.306], [5.212, 1.124, 18.867], [6.214, 9.773, 18.572], [10.213, 6.567, 22.884], [4.966, 6.568, 22.906], [1.361, 3.091, 19.039], [4.854, 8.266, 18.833], [1.21, 8.426, 17.193], [2.33, 6.565, 17.133], [3.853, 4.944, 17.245], [0.079, 4.716, 18.775], [8.844, 3.067, 21.41], [0.099, 1.386, 18.818], [2.479, 1.318, 21.134], [10.255, 4.814, 20.932], [6.811, 3.245, 15.556], [2.482, 8.32, 21.136], [5.005, 4.821, 20.946], [1.077, 10.083, 19.002], [10.21, 10.072, 22.883], [7.726, 1.315, 21.131], [9.269, 4.891, 17.262], [7.898, 10.25, 17.535], [9.223, 3.04, 19.206], [1.492, 7.574, 12.788], [8.775, 8.317, 17.342], [10.062, 5.832, 11.793], [10.435, 8.807, 14.593], [8.343, 8.238, 14.877], [8.063, 4.725, 14.289], [3.338, 2.488, 15.22], [8.527, 9.664, 11.466], [0.805, 4.178, 14.617], [1.068, 1.892, 14.167], [2.788, 6.528, 11.462], [5.57, 1.543, 15.532], [3.1, 8.654, 14.139], [9.787, 0.915, 14.919]]}, "structure_after_r2SCAN": {"cell_angstrom": [10.5, 10.5, 28.0], "elements": "O O O O O Si Si O O O O O O O Si O O Si O O O Si Si Si Si O O Si O O O Si O Si O O O O O O O Si O O O Si O Si O O Si Si O O Si O Si O O Si Si O O O Si O Si O O Si O Si Hf Hf Hf Hf Hf O O O O Hf O O Hf O Hf Hf Hf O O O O Hf O Hf O O O O O O O O O O O O O O O Hf Hf O Hf O Hf O O O Hf O Hf O O O O Hf O Hf O Hf Hf Hf O O O O O O O O O Hf O O O Na O Ca Ca O O Ca O Ca Ca Na Ca", "tags": "111011110011111000011110100010110000011011011000010000010010110001100001212121212122212122111222111222212211211212212212111122111111212212212211111111111111111", "positions_angstrom": [[10.005, 6.384, 13.82], [2.539, 10.113, 10.33], [2.314, 4.576, 9.777], [6.349, 4.383, 5.528], [7.108, 8.89, 9.165], [0.71, 7.503, 13.92], [2.384, 3.659, 11.234], [1.239, 6.536, 18.424], [3.03, 7.819, 5.88], [0.044, 4.913, 8.259], [10.142, 0.33, 9.666], [6.714, 2.569, 11.31], [7.604, 7.161, 11.098], [6.022, 4.859, 10.784], [2.068, 0.66, 11.524], [4.617, 9.996, 6.049], [5.6, 1.878, 5.534], [1.66, 4.864, 8.315], [2.139, 3.711, 7.283], [3.959, 3.76, 11.784], [4.938, 7.2, 11.335], [5.358, 3.411, 10.965], [2.62, 9.9, 8.722], [7.954, 4.515, 5.792], [6.127, 6.465, 10.615], [3.749, 8.804, 8.229], [10.024, 2.492, 7.214], [2.183, 3.877, 5.662], [4.609, 2.442, 9.893], [4.959, 3.397, 7.608], [0.601, 0.105, 12.015], [8.324, 3.029, 11.137], [3.728, 3.622, 5.232], [8.817, 10.15, 5.928], [9.662, 0.844, 5.197], [1.021, 2.878, 5.066], [1.15, 9.013, 8.227], [4.229, 1.18, 16.987], [6.238, 6.492, 8.987], [2.187, 6.271, 7.72], [8.642, 4.318, 11.96], [2.642, 1.351, 14.266], [5.723, 0.973, 8.007], [9.588, 8.276, 9.58], [3.141, 0.936, 8.195], [6.803, 7.678, 8.079], [1.872, 5.429, 5.253], [10.202, 9.527, 8.711], [5.679, 7.827, 6.91], [1.899, 2.159, 10.881], [5.149, 3.364, 5.98], [10.038, 2.383, 5.586], [9.385, 9.998, 7.43], [8.171, 4.303, 7.408], [5.798, 0.552, 6.425], [3.151, 0.73, 12.726], [9.48, 3.697, 8.156], [8.848, 3.365, 5.046], [9.07, 1.69, 11.745], [4.233, 8.568, 6.715], [8.164, 8.502, 10.364], [8.929, 3.163, 9.587], [7.244, 10.468, 6.045], [8.555, 5.945, 5.276], [9.135, 7.288, 5.995], [1.555, 4.609, 12.186], [4.489, 1.952, 8.396], [8.223, 7.359, 7.354], [0.26, 7.228, 6.173], [1.817, 6.752, 6.208], [8.934, 8.699, 5.194], [9.709, 0.323, 11.228], [1.173, 1.34, 22.167], [5.272, 5.011, 18.444], [3.768, 3.09, 21.082], [10.53, 8.354, 18.414], [9.016, 6.59, 21.059], [6.971, 1.616, 17.457], [2.651, 4.838, 20.786], [6.358, 6.85, 18.283], [7.896, 4.841, 20.774], [2.929, 3.076, 17.101], [5.138, 3.094, 22.556], [7.581, 10.084, 22.592], [6.433, 1.338, 22.178], [9.238, 10.117, 18.938], [3.769, 6.592, 21.079], [8.314, 3.11, 16.669], [9.014, 10.09, 21.058], [2.325, 3.087, 22.603], [9.446, 3.159, 14.981], [4.341, 3.078, 18.782], [3.921, 8.283, 16.809], [6.433, 4.84, 22.176], [10.383, 3.089, 22.534], [1.177, 4.837, 22.169], [9.478, 1.225, 16.863], [7.435, 6.535, 15.397], [2.792, 10.447, 15.081], [5.178, 1.346, 20.597], [5.178, 8.34, 20.595], [7.582, 6.59, 22.59], [2.324, 6.59, 22.596], [3.922, 10.07, 18.939], [7.897, 8.339, 20.771], [10.425, 1.343, 20.577], [1.576, 4.608, 16.653], [7.655, 10.322, 15.243], [10.426, 8.344, 20.579], [7.034, 4.498, 17.737], [1.651, 1.43, 16.915], [6.434, 8.337, 22.174], [8.01, 6.357, 17.241], [7.581, 3.091, 22.592], [1.177, 8.341, 22.166], [3.904, 6.596, 18.965], [3.766, 10.093, 21.078], [5.137, 10.093, 22.55], [1.896, 6.808, 14.912], [2.322, 10.09, 22.6], [2.619, 10.084, 17.127], [9.282, 6.592, 18.955], [5.38, 1.133, 18.531], [6.373, 9.786, 18.209], [10.384, 6.591, 22.533], [5.137, 6.591, 22.555], [1.514, 3.131, 18.712], [5.019, 8.287, 18.485], [1.389, 8.45, 16.897], [2.504, 6.6, 16.841], [4.032, 4.972, 16.9], [0.23, 4.753, 18.426], [9.014, 3.09, 21.059], [0.258, 1.416, 18.475], [2.65, 1.342, 20.784], [10.425, 4.838, 20.581], [6.898, 3.279, 15.289], [2.652, 8.343, 20.786], [5.176, 4.844, 20.596], [1.237, 10.122, 18.683], [10.381, 10.096, 22.532], [7.897, 1.339, 20.781], [9.426, 4.933, 16.882], [8.061, 10.261, 17.195], [9.374, 3.07, 18.836], [1.537, 7.673, 12.519], [8.937, 8.34, 17.001], [10.103, 5.914, 11.611], [10.542, 8.914, 14.356], [8.443, 8.271, 14.536], [8.064, 4.792, 14.073], [3.533, 2.529, 14.966], [8.552, 9.656, 11.456], [0.808, 4.283, 14.439], [1.235, 2.006, 13.933], [2.897, 6.465, 11.466], [5.743, 1.527, 15.219], [3.265, 8.669, 13.913], [9.944, 0.945, 14.595]]}, "run_times": ["melt and quench of 2 cells with the learned potential PET-MAD, 64 runs (159 atoms): 2,047 to 5,089 s each on 4 vCPUs (AMD EPYC, Intel Xeon).", "r²SCAN relaxation, 128 runs (159 atoms): 94 to 1,174 s each on 16 vCPUs (AMD EPYC, Intel Xeon).", "HSE06 single point, 4 runs (159 atoms): 416 to 817 s each on 16 vCPUs (AMD EPYC, Intel Xeon)."]}